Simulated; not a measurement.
{"material": "amorphous Ga₀.₇Ba₀.₃O₁.₃₅ on Si", "family": "amorphous insulators on silicon, germanium and other cubic channels", "design": {"channel": "Si", "host": "Ga", "guest": "Ba", "share": 0.3, "nitrogen": 0}, "what": "one cell of amorphous Ga₀.₇Ba₀.₃O₁.₃₅", "formula": "Ba14Ga34O65", "method": "Quenched from the melt with the learned potential PET-MAD, which also gave the vibrations, and relaxed with its cell in r²SCAN (our DFT code). The gap with vibrations is from one snapshot, so its difference from the gap at rest is noisy. A gap is at Γ. It passes over one filled level for every 20 anions, and up to as many empty ones that are spread over fewer than ten atoms. The optical permittivity is from r²SCAN in VASP.", "check_against_measurements": {"summary": "This method failed its check, against internal photoemission from one group on 12 channels and photoemission from seven groups on silicon. Between channels, a change in the insulator's conduction edge over the channel's valence edge was 0.68 eV off (root mean square), where 0.5 was allowed and predicting no change gives 0.70. A change of insulator was 0.69 eV off for electrons, against 0.64, and 0.87 for holes, against 0.92. Without silica, both were about twice as far off as predicting no change. Against internal photoemission, the conduction edges of insulators other than silica lay 0.5 eV too low on silicon, on average, and 0.5 eV too high on germanium. Barriers for holes were 0.7 eV too high on average, and Al₂O₃'s and HfO₂'s on silicon 0.9 to 2.3 eV too high. Nine of the alloy channels weren't compared, SiGe among them. The channel's gap, which the barrier for electrons subtracts, is unchecked, as are the density, the permittivity and the bonds.", "properties": {}}, "caveats": ["By our own rule, a cell is partly crystallised if its cations' strongest Bragg peak is over half a perfect crystal's. Glassy ones have 0.15 to 0.4 of it, and some lie between.", "The hybrid's gaps of these glasses can miss those of real films by about 2 eV either way. Silica's is 9.9 eV against a measured 8.9 (Afanas'ev and Stesmans, 2000)."], "quench_ps": 14.4, "partly_crystallised": false, "density_g_cm3": 4.846, "optical_permittivity_zz": 3.126, "gap_ev": {"r2scan": 2.928, "hse06": 3.996, "dielectric_dependent_pbe0": 5.391, "dielectric_dependent_pbe0_with_vibrations": 5.106}, "cations": {"Ba": {"anions_around": 6.071, "median_bond_angstrom": 2.741}, "Ga": {"anions_around": 4.118, "median_bond_angstrom": 1.857}}, "largest_force_left_ev_angstrom": 0.046, "structure_from_learned_potential": {"lattice_angstrom": [[12.223, 0.0, 0.0], [0.0, 12.223, 0.0], [0.0, 0.0, 12.223]], "sites_fractional": [["Ga", 0.7372, 0.4353, 0.7866], ["Ba", 0.0503, 0.7469, 0.592], ["Ga", 0.9919, 0.307, 0.4203], ["O", 0.353, 0.8909, 0.275], ["O", 0.9238, 0.9598, 0.5637], ["O", 0.1355, 0.0345, 0.6157], ["Ga", 0.031, 0.9215, 0.2908], ["Ga", 0.2411, 0.7481, 0.8477], ["O", 0.452, 0.3535, 0.0355], ["Ga", 0.6606, 0.2211, 0.8969], ["O", 0.6609, 0.1093, 0.3797], ["O", 0.56, 0.7284, 0.4146], ["Ga", 0.286, 0.2389, 0.3736], ["Ga", 0.6974, 0.8051, 0.0622], ["Ga", 0.1755, 0.1841, 0.6011], ["O", 0.8375, 0.493, 0.8797], ["O", 0.7915, 0.5432, 0.1147], ["O", 0.9543, 0.3333, 0.6888], ["O", 0.1993, 0.8233, 0.7245], ["O", 0.9003, 0.1111, 0.7721], ["O", 0.3025, 0.1923, 0.519], ["O", 0.2248, 0.6129, 0.4897], ["Ga", 0.7886, 0.6269, 0.5763], ["O", 0.5913, 0.4607, 0.8222], ["Ga", 0.512, 0.5936, 0.3496], ["O", 0.0559, 0.4225, 0.4989], ["O", 0.6138, 0.3162, 0.4808], ["O", 0.9465, 0.0543, 0.3514], ["Ga", 0.843, 0.6032, 0.9811], ["Ga", 0.4327, 0.2178, 0.9754], ["O", 0.7599, 0.7272, 0.9518], ["O", 0.1862, 0.1355, 0.3255], ["O", 0.8596, 0.3672, 0.4639], ["Ga", 0.9233, 0.4391, 0.5892], ["Ba", 0.5759, 0.686, 0.8291], ["O", 0.0717, 0.016, 0.1781], ["O", 0.9931, 0.277, 0.2733], ["Ga", 0.5892, 0.9895, 0.6719], ["Ga", 0.1324, 0.6431, 0.0072], ["Ga", 0.1306, 0.9562, 0.7506], ["Ba", 0.883, 0.3403, 0.078], ["Ba", 0.2166, 0.72, 0.3022], ["Ga", 0.791, 0.058, 0.3227], ["O", 0.111, 0.0569, 0.8678], ["O", 0.2863, 0.1941, 0.9673], ["O", 0.5173, 0.2194, 0.8506], ["O", 0.666, 0.6805, 0.6438], ["Ba", 0.8307, 0.6931, 0.3002], ["O", 0.9859, 0.8915, 0.7704], ["O", 0.7575, 0.4556, 0.6372], ["Ga", 0.0508, 0.1404, 0.2621], ["Ba", 0.395, 0.7365, 0.0812], ["O", 0.1867, 0.7907, 0.986], ["O", 0.7879, 0.9116, 0.1155], ["O", 0.2968, 0.0153, 0.7715], ["Ba", 0.3256, 0.4383, 0.1812], ["Ba", 0.5622, 0.8932, 0.2876], ["O", 0.5392, 0.9657, 0.8169], ["Ga", 0.6457, 0.5719, 0.1462], ["Ga", 0.3508, 0.5784, 0.5744], ["O", 0.3928, 0.2204, 0.2726], ["Ba", 0.4561, 0.3073, 0.655], ["O", 0.5661, 0.1227, 0.612], ["O", 0.386, 0.7914, 0.8593], ["O", 0.8026, 0.1621, 0.5674], ["O", 0.4699, 0.9053, 0.627], ["O", 0.984, 0.6462, 0.0062], ["Ga", 0.4013, 0.9074, 0.7642], ["O", 0.3981, 0.6212, 0.2594], ["Ga", 0.8497, 0.2282, 0.6892], ["O", 0.0515, 0.1917, 0.506], ["Ga", 0.1993, 0.4594, 0.4894], ["Ba", 0.3188, 0.9735, 0.482], ["O", 0.7748, 0.1351, 0.1928], ["Ga", 0.666, 0.176, 0.5137], ["Ga", 0.2395, 0.1369, 0.8414], ["O", 0.5528, 0.5657, 0.0272], ["O", 0.2864, 0.4472, 0.6157], ["Ga", 0.0313, 0.0366, 0.4934], ["O", 0.7675, 0.9145, 0.371], ["Ba", 0.5878, 0.2654, 0.24], ["Ba", 0.1058, 0.4196, 0.8048], ["O", 0.2095, 0.5971, 0.123], ["Ba", 0.9903, 0.8731, 0.0129], ["O", 0.2129, 0.2401, 0.7338], ["Ga", 0.7905, 0.0539, 0.0684], ["O", 0.4819, 0.0942, 0.0507], ["O", 0.4801, 0.5411, 0.4923], ["O", 0.8481, 0.7525, 0.5108], ["O", 0.0081, 0.7884, 0.2402], ["Ga", 0.8797, 0.9769, 0.7089], ["O", 0.9218, 0.0824, 0.0108], ["O", 0.6933, 0.0819, 0.9527], ["Ga", 0.5656, 0.4263, 0.968], ["O", 0.6752, 0.3234, 0.0089], ["O", 0.1067, 0.9191, 0.4228], ["O", 0.5936, 0.4945, 0.2645], ["O", 0.9295, 0.5833, 0.6227], ["Ga", 0.7162, 0.4211, 0.4887], ["O", 0.0159, 0.2846, 0.9307], ["O", 0.1912, 0.6071, 0.8673], ["Ba", 0.2923, 0.0539, 0.1556], ["O", 0.6495, 0.7217, 0.1807], ["O", 0.7345, 0.9358, 0.6537], ["Ga", 0.796, 0.8901, 0.5153], ["O", 0.244, 0.3835, 0.3704], ["O", 0.7435, 0.2803, 0.7865], ["O", 0.7369, 0.5611, 0.4473], ["Ga", 0.5606, 0.0034, 0.9614], ["O", 0.5646, 0.8716, 0.0325], ["Ga", 0.5467, 0.6769, 0.5547], ["Ga", 0.9883, 0.1459, 0.8954], ["O", 0.4287, 0.6765, 0.652]]}, "structure_after_r2scan": {"lattice_angstrom": [[12.221, 0.034, -0.108], [0.034, 12.359, 0.07], [-0.108, 0.07, 12.101]], "sites_fractional": [["Ga", 0.7359, 0.4357, 0.7854], ["Ba", 0.0499, 0.7484, 0.5916], ["Ga", 0.9881, 0.3029, 0.4174], ["O", 0.3508, 0.8908, 0.2742], ["O", 0.9207, 0.9598, 0.5659], ["O", 0.134, 0.0354, 0.6196], ["Ga", 0.0293, 0.9194, 0.2937], ["Ga", 0.2417, 0.7486, 0.8467], ["O", 0.4512, 0.3563, 0.0319], ["Ga", 0.6606, 0.2221, 0.8968], ["O", 0.6589, 0.1053, 0.3871], ["O", 0.5583, 0.725, 0.4119], ["Ga", 0.2854, 0.2372, 0.3707], ["Ga", 0.6983, 0.8075, 0.0614], ["Ga", 0.1754, 0.182, 0.5993], ["O", 0.8325, 0.4961, 0.8818], ["O", 0.7963, 0.5464, 0.1158], ["O", 0.9586, 0.3334, 0.6882], ["O", 0.196, 0.8254, 0.7243], ["O", 0.9007, 0.113, 0.7776], ["O", 0.3015, 0.1891, 0.5176], ["O", 0.2229, 0.6088, 0.4839], ["Ga", 0.7895, 0.6232, 0.5783], ["O", 0.5896, 0.4586, 0.8188], ["Ga", 0.5152, 0.5912, 0.3464], ["O", 0.0569, 0.4168, 0.4933], ["O", 0.6156, 0.3161, 0.4784], ["O", 0.9436, 0.0506, 0.3504], ["Ga", 0.8422, 0.6076, 0.9798], ["Ga", 0.434, 0.2207, 0.976], ["O", 0.7519, 0.7264, 0.9499], ["O", 0.1843, 0.1367, 0.3206], ["O", 0.8587, 0.37, 0.4574], ["Ga", 0.9262, 0.437, 0.5847], ["Ba", 0.5733, 0.6814, 0.8277], ["O", 0.0712, 0.0107, 0.1794], ["O", 0.9875, 0.271, 0.2696], ["Ga", 0.5882, 0.9931, 0.6764], ["Ga", 0.1298, 0.6446, 0.0041], ["Ga", 0.1308, 0.9577, 0.7559], ["Ba", 0.8847, 0.3421, 0.0722], ["Ba", 0.2169, 0.7174, 0.2965], ["Ga", 0.7868, 0.0541, 0.3275], ["O", 0.1106, 0.0592, 0.8742], ["O", 0.2874, 0.1977, 0.9685], ["O", 0.5167, 0.2191, 0.8501], ["O", 0.6665, 0.6742, 0.6459], ["Ba", 0.8314, 0.6929, 0.3035], ["O", 0.9862, 0.8967, 0.7763], ["O", 0.7604, 0.4547, 0.6357], ["Ga", 0.0467, 0.1359, 0.2591], ["Ba", 0.3997, 0.7346, 0.0791], ["O", 0.1893, 0.789, 0.9868], ["O", 0.7977, 0.9097, 0.1045], ["O", 0.2932, 0.0106, 0.7845], ["Ba", 0.3257, 0.4383, 0.1787], ["Ba", 0.5594, 0.8922, 0.2882], ["O", 0.5383, 0.9664, 0.8216], ["Ga", 0.6503, 0.5725, 0.1453], ["Ga", 0.3508, 0.5767, 0.5697], ["O", 0.3915, 0.2177, 0.2702], ["Ba", 0.456, 0.3067, 0.6512], ["O", 0.572, 0.1279, 0.62], ["O", 0.3872, 0.7897, 0.8579], ["O", 0.8077, 0.1671, 0.5686], ["O", 0.4667, 0.9137, 0.6281], ["O", 0.9816, 0.6573, 0.9978], ["Ga", 0.4017, 0.9092, 0.7668], ["O", 0.3996, 0.6191, 0.2548], ["Ga", 0.8529, 0.2314, 0.6931], ["O", 0.0495, 0.1888, 0.5042], ["Ga", 0.199, 0.4567, 0.4861], ["Ba", 0.3137, 0.9717, 0.4772], ["O", 0.7622, 0.1257, 0.1956], ["Ga", 0.6686, 0.1779, 0.5175], ["Ga", 0.239, 0.1369, 0.8441], ["O", 0.5557, 0.5642, 0.0251], ["O", 0.2867, 0.4478, 0.6158], ["Ga", 0.028, 0.0358, 0.4964], ["O", 0.7644, 0.9112, 0.3729], ["Ba", 0.5877, 0.2625, 0.2395], ["Ba", 0.1167, 0.4174, 0.8009], ["O", 0.2031, 0.5923, 0.1223], ["Ba", 0.9941, 0.8782, 0.0097], ["O", 0.2156, 0.2375, 0.7324], ["Ga", 0.7927, 0.0547, 0.0692], ["O", 0.4846, 0.0989, 0.0544], ["O", 0.4808, 0.5376, 0.4903], ["O", 0.8452, 0.752, 0.5175], ["O", 0.0086, 0.7859, 0.2479], ["Ga", 0.8791, 0.9815, 0.7115], ["O", 0.9226, 0.1035, 0.0238], ["O", 0.6947, 0.0829, 0.9512], ["Ga", 0.5666, 0.4262, 0.9671], ["O", 0.6745, 0.3223, 0.0104], ["O", 0.1047, 0.9192, 0.4282], ["O", 0.5974, 0.494, 0.2631], ["O", 0.9342, 0.5797, 0.6161], ["Ga", 0.7151, 0.4222, 0.4852], ["O", 0.0235, 0.2885, 0.9292], ["O", 0.1921, 0.6087, 0.8656], ["Ba", 0.2909, 0.0552, 0.1523], ["O", 0.6514, 0.7213, 0.1791], ["O", 0.733, 0.9382, 0.6572], ["Ga", 0.793, 0.8881, 0.52], ["O", 0.2479, 0.3818, 0.3689], ["O", 0.747, 0.2826, 0.79], ["O", 0.7335, 0.5626, 0.4469], ["Ga", 0.5615, 0.0079, 0.9658], ["O", 0.5654, 0.8788, 0.0422], ["Ga", 0.5484, 0.6703, 0.5525], ["Ga", 0.9911, 0.1508, 0.9007], ["O", 0.4275, 0.6773, 0.6449]]}, "run_times": ["r²SCAN and HSE06 on the channel's crystal in our DFT code (8 atoms): 26 s on 16 vCPUs (Intel Xeon).", "melt, quench and vibrations of the glass with PET-MAD, 6 runs (113 atoms): 2,467 to 2,678 s each on 4 vCPUs (AMD EPYC).", "r²SCAN relaxation of the glass in our DFT code, 6 runs (113 atoms): 236 to 598 s each on 16 vCPUs (AMD EPYC, Intel Xeon).", "levels of the glass in our DFT code, once with HSE06 and twice with dielectric-dependent PBE0, 6 runs (113 atoms): 511 to 1,018 s each on 16 vCPUs (AMD EPYC, Intel Xeon).", "melt and quench of the insulator on the channel with PET-MAD, 10 runs (231 atoms): 974 to 4,898 s each on 16 vCPUs (AMD EPYC, Intel Xeon).", "r²SCAN relaxation of the stack in our DFT code, 10 runs (231 atoms): 194 to 571 s each on 16 vCPUs (AMD EPYC, Intel Xeon)."]}